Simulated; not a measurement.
{"formula": "Ti3InN", "space_group": "Pm-3m", "property": "core-level shift in X-ray photoemission", "of": {"line": "In 3d", "reference": "indium, in space group 139"}, "method": {"name": "r²SCAN without spin–orbit coupling, with a core electron lifted to the Fermi level on one atom in a supercell of 40 atoms, and the valence electrons relaxed (ΔSCF). Our own script subtracts the reference crystal's result", "program": "VASP 6.6.1", "known_error": "Our only tests on magnets were ten lines of Fe, Co, Ni, NiO, Co₃Sn₂S₂, CuBi₂O₄ and VN (to which r²SCAN gives moments), of which divalent Cu's lay 1.5 eV below the measured one, and the others from 0.7 below to 0.4 above, while in ionic oxides without moments most lines were about 1 eV too high."}, "notes": ["A positive shift is a higher binding energy than the reference's. The initial-state part is from the level's depth in the ground state, and the screening part is positive where the hole is screened less well than in the reference. Satellites, vibrations and surfaces are left out.", "The level's depth is from the crystal's own cell, and the screening part from two runs of the supercell with the same settings, with the hole and without. There the hole's atom is a species of its own, and the others may have softer PAW files.", "The reference was calculated at its measured structure.", "The remaining notes are on the crystal's structure and ground state.", "A real form can lie above another if it is made at high pressure or temperature. DFT can also misrank two forms, as r²SCAN puts rutile above anatase, and hcp Co above bcc."], "caution": "The crystal's structure or ground state is in some doubt; see the notes after the results.", "structure": {"cell": {"a": 4.194}, "sites": [["Ti", "3c", 0, 0.5, 0.5], ["In", "1a", 0, 0, 0], ["N", "1b", 0.5, 0.5, 0.5]], "relaxed_in": "r²SCAN", "starting_structure": "a calculated one from the Materials Project"}, "values": {"binding_energy_from_the_fermi_level_eV": 443.72, "binding_energy_shift_eV": -0.18, "initial_state_part_eV": -0.17, "screening_part_eV": -0.01, "counted_from": "the Fermi level", "reference_counted_from": "the Fermi level"}, "ground_state": {"method": "r²SCAN", "program": "our DFT code", "energy_above_hull_meV_per_atom": 28, "magnetic_order": "antiferromagnetic"}, "notes_on_the_results": {"notes": ["The spins were started in the crystal's antiferromagnetic order. The reference, indium, is calculated with no moments allowed, so any shift includes what the moments themselves do.", "The remaining notes are on the crystal's structure and ground state.", "The crystal lies 28 meV per atom above another structure of this formula, one from OQMD in space group Cmcm.", "DFT often gives a metal weak moments that the real one lacks, so this one's may not be real.", "In its magnetic order, a distortion strains the crystal by up to 2.8% and shifts atoms by up to 0.02 Å, which is averaged out in the structure that is given."]}, "run_times": {"this_property": ["VASP, r²SCAN ground state with its core levels, 2 runs: 42 s (1 atom, 20×20×20 k-mesh) and 12 min (10 atoms, 576 k-points, spin-polarised) on 16 vCPUs (AMD EPYC).", "VASP, r²SCAN ΔSCF core-level binding energy from a ground state and a core-hole run, 2 runs: 4.8 min (27 atoms, 75 k-points) and 30 min (40 atoms, 36 k-points, spin-polarised) on 16 vCPUs (AMD EPYC).", "Together these used 12 vCPU-hours.", "Its runs, timed or not, include those on its reference."]}}